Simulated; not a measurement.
{"formula": "Zn4TeSe3", "space_group": "R3m", "property": "point defect", "of": {"defect": "Se on Te's site"}, "method": {"name": "HSE06 supercell at one k-point, with the atoms held where r²SCAN+rVV10 left them after a search in PBEsol, and corrected for its size", "program": "VASP 6.6.1, with our DFT code for the band gap and the permittivities, and pydefect 0.10.1 for the correction", "known_error": "This sort of defect wasn't checked systematically, but donors' levels deeper than 0.1 eV were 0.3 eV from measured ones on average, and anion vacancies' 0.5 eV."}, "notes": ["Charges from +2 to −2 were calculated, in a supercell of 56 atoms whose images lie 10.8 Å apart. There, at one mean-value k-point, away from Γ, VASP relaxed 13 defect structures with PBEsol, and then, with r²SCAN+rVV10, the best at each charge that the defect held. A relaxation stops, often at its first step in the second functional, once it is predicted to gain under 4 meV more in the first or 8 meV in the second, and that gain is counted. One that runs out of steps may have up to 50 meV left. The size correction (after Kumagai and Oba) uses a static permittivity of 9.6 to 9.8 by axis.", "An electron that might trap itself beside it wasn't sought. Only the nearest neighbours are listed, so longer bonds may be left out.", "The remaining notes are on the crystal's structure and ground state.", "Without spin–orbit coupling, a narrow gap in r²SCAN+rVV10 of a compound of Sb, Te, Hg or Tl can be too wide as well as too narrow.", "With spin–orbit coupling a gap in r²SCAN+rVV10 is usually too narrow, so it needn't be nearer the real one than the gap without."], "values": {"host_band_gap_eV": 1.52, "stable_charges": [0], "transition_levels": []}, "structure": {"cell": {"a": 4.07, "c": 39.843}, "sites": [["Zn", "3a", 0, 0, 0], ["Zn", "3a", 0, 0, 0.2418], ["Zn", "3a", 0, 0, 0.4943], ["Zn", "3a", 0, 0, 0.7469], ["Te", "3a", 0, 0, 0.3077], ["Se", "3a", 0, 0, 0.061], ["Se", "3a", 0, 0, 0.5557], ["Se", "3a", 0, 0, 0.8083]], "relaxed_in": "r²SCAN+rVV10", "starting_structure": "a calculated one from the Alexandria database"}, "ground_state": {"method": "r²SCAN+rVV10", "program": "our DFT code", "energy_above_hull_meV_per_atom": 23, "magnetic_order": "none"}, "notes_on_the_results": {"notes": ["VASP then ran HSE06 on one of the defect's structures and on the perfect cell, with the atoms held. Those are the states that were stable in r²SCAN or might become so, and the hybrid hasn't tested any other charge. The valence-band top is the perfect cell's highest level, moved by r²SCAN's step from its k-point to the true top, and the gap of 1.5 eV is HSE06's by our DFT code. These values leave out spin–orbit coupling, which narrows the ground state's gap by 0.27 eV.", "The defect is neutral at every Fermi level, with no level found in the gap. No positive state was found to be stable in the gap. No negative state was found to be stable in the gap.", "Counting from the valence-band top, the study from r²SCAN+rVV10's energies, in the same gap, has no level in the gap.", "At a charge of 0, it has 4 Zn at 2.42 to 2.50 Å, where Te had 4 Zn at 2.56 to 2.63 Å."]}, "run_times": {"this_property": ["Our DFT code, r²SCAN single point, 2 runs (8 atoms): 8 s (64 k-points) and 9 s (256 k-points) on 4 vCPUs.", "Our DFT code, r²SCAN single point with band energies, 3 runs (8 atoms): from 7 s (64 k-points, bands at 3 k-points) to 22 s (64 k-points, bands at 48 k-points) on 4 vCPUs, summing to 36 s.", "Our DFT code, HSE06 single point (8 atoms, 100 k-points): 50 s on 16 vCPUs (AMD EPYC).", "Our DFT code, r²SCAN DFPT Γ-point phonons, permittivity and Born charges with their ground state (8 atoms, 128 k-points, 432-point k-mesh for the density and further k-points of its own for the field's response): 63 s on 16 vCPUs (AMD EPYC).", "pydefect, finite-size charge corrections, 14 runs: 2 to 3 s each on 4 vCPUs (AMD EPYC), summing to 38 s.", "Its runs, timed or not, include those on the perfect crystal, and the semilocal search for the defect's structures."]}}